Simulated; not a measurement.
{"formula": "Cu2As2O7", "space_group": "C2/c", "property": "phonon spectrum", "method": {"name": "harmonic phonons by finite displacements in r²SCAN", "program": "The DFT code for the forces and phonopy 4.13 for the interpolation, with our own scripts for the force constants and sums", "known_error": "In our tests of r²SCAN on magnetic insulators, mostly with a U, the highest optical frequency at Γ, without any longitudinal shift, was typically 1% from the measured one and at worst 35% (17 crystals), and the entropy, which lacks the spins' part, up to 22% too low (4)."}, "notes": ["The force constants are from frozen waves at 6 distinct wavevectors, on a superlattice that is at least 11 Å across.", "The LO–TO splitting is from Born charges and ε∞ found by perturbation theory with PBEsol+U, on the crystal as relaxed in PBEsol+U, with a U of 7 eV on Cu, so the longitudinal modes and the highest frequency are less sure than the rest.", "The optical frequencies at Γ are without the shift of the longitudinal modes.", "The sums over the modes are given whether or not the crystal survives to each temperature, and leave out anharmonicity, thermal expansion and the spins' part.", "An instability between the calculated wavevectors could be missed, as could a weak one to a uniform strain.", "The Debye temperature is that of a Debye spectrum with the same mean frequency, and can lie far from the usual one, which rests on the sound waves.", "The dispersion's lines are in the reciprocal axes of the conventional cell, and run from Γ up to the wave that doubles the primitive cell. A point with * is interpolated, which is least sure for the lowest branches, and can make a real mode imaginary. At ζ = 0 the longitudinal modes have their shift for that direction.", "Wavevectors q are in the reciprocal axes of the conventional cell. After ≡ comes the shortest equivalent one.", "The remaining notes are on the crystal's structure and ground state.", "r²SCAN can choose the wrong magnetic order, or give one to a crystal that really has none."], "caution": "The crystal's structure or ground state is in some doubt; see the notes after the results.", "structure": {"cell": {"a": 7.385, "b": 8.224, "c": 9.829, "beta": 112.04}, "sites": [["Cu", "8f", 0.0333, 0.1836, 0.49], ["As", "8f", 0.1945, 0.4854, 0.7062], ["O", "4e", 0, 0.5849, 0.25], ["O", "8f", 0.1136, -0.0001, 0.6306], ["O", "8f", 0.1575, 0.3413, 0.1151], ["O", "8f", 0.2322, 0.3312, 0.6086]], "relaxed_in": "r²SCAN", "starting_structure": "a measured one from the Crystallography Open Database"}, "values": {"has_imaginary_modes": false, "highest_frequency_cm-1": 963, "optical_frequencies_at_gamma_cm-1": [64, 69, 81, 82, 86, 93, 107, 115, 120, 122, 138, 141, 163, 170, 177, 182, 188, 210, 210, 221, 229, 237, 248, 254, 254, 271, 281, 290, 293, 295, 302, 319, 347, 350, 359, 367, 368, 381, 381, 391, 406, 445, 448, 484, 486, 499, 514, 520, 533, 756, 775, 798, 803, 822, 836, 858, 865, 871, 881, 907, 910, 912, 934], "highest_longitudinal_frequency_at_gamma_cm-1": 963, "frequencies_at_zone_boundary_cm-1": {"q = (1, 0, 0) ≡ (0, 1, 0)": [46, 54, 67, 69, 85, 88, 91, 102, 105, 111, 122, 122, 124, 131, 144, 159, 165, 166, 169, 190, 203, 212, 219, 227, 236, 239, 257, 264, 267, 286, 294, 297, 304, 310, 324, 329, 330, 333, 367, 371, 376, 386, 396, 418, 424, 445, 493, 499, 500, 516, 526, 555, 760, 774, 803, 822, 827, 834, 844, 870, 877, 882, 900, 918, 926, 937], "q = (0, 0, 1/2)": [46, 46, 60, 60, 70, 70, 100, 100, 109, 109, 114, 114, 128, 128, 137, 137, 159, 159, 187, 187, 212, 212, 234, 234, 247, 247, 266, 266, 275, 275, 295, 295, 308, 308, 336, 336, 354, 354, 369, 369, 376, 376, 395, 395, 448, 448, 489, 489, 508, 508, 526, 526, 773, 773, 809, 809, 842, 842, 868, 868, 876, 876, 910, 910, 934, 934], "q = (1/2, 1/2, 1/2)": [48, 71, 82, 83, 85, 87, 90, 97, 97, 116, 119, 119, 134, 137, 144, 145, 157, 159, 161, 181, 210, 219, 227, 231, 233, 247, 259, 262, 270, 272, 289, 302, 304, 308, 318, 320, 350, 364, 365, 370, 371, 383, 407, 409, 437, 468, 483, 492, 507, 513, 535, 540, 763, 766, 800, 822, 825, 846, 850, 863, 876, 881, 909, 910, 931, 944], "q = (1/2, 1/2, 0)": [56, 65, 73, 76, 86, 91, 93, 100, 106, 109, 112, 114, 122, 126, 141, 154, 169, 174, 189, 200, 204, 212, 227, 227, 234, 245, 249, 251, 254, 278, 294, 307, 309, 310, 320, 326, 334, 354, 360, 371, 383, 386, 405, 414, 447, 451, 493, 496, 498, 520, 525, 539, 757, 783, 799, 825, 826, 840, 849, 860, 876, 882, 907, 912, 928, 946], "q = (1, 0, 1/2) ≡ (0, 1, 1/2)": [65, 65, 70, 70, 88, 88, 90, 90, 112, 112, 120, 120, 138, 138, 148, 148, 155, 155, 183, 183, 193, 193, 237, 237, 243, 243, 259, 259, 269, 269, 300, 300, 305, 305, 318, 318, 346, 346, 367, 367, 375, 375, 406, 406, 436, 436, 489, 489, 522, 522, 536, 536, 767, 767, 810, 810, 833, 833, 856, 856, 882, 882, 907, 907, 934, 934]}, "dispersion_cm-1": {"(ζ, 0, 0)": {"ζ = 0": [0, 0, 0, 64, 69, 81, 82, 86, 93, 107, 115, 120, 122, 138, 143, 163, 170, 177, 182, 188, 210, 210, 223, 229, 237, 248, 254, 254, 272, 281, 293, 295, 296, 302, 325, 347, 350, 359, 368, 375, 381, 381, 391, 406, 445, 484, 486, 491, 499, 514, 520, 534, 775, 798, 801, 816, 822, 836, 858, 871, 875, 881, 907, 912, 932, 934], "ζ = 1/2*": [49, 60, 65, 75, 79, 81, 95, 101, 105, 105, 118, 119, 124, 131, 140, 149, 155, 159, 185, 185, 202, 202, 223, 238, 239, 243, 264, 268, 283, 284, 285, 303, 306, 307, 318, 323, 349, 352, 355, 370, 376, 385, 401, 410, 441, 458, 494, 497, 507, 512, 527, 534, 757, 781, 807, 821, 833, 842, 843, 872, 879, 886, 908, 910, 927, 932], "ζ = 1": [46, 54, 67, 69, 85, 88, 91, 102, 105, 111, 122, 122, 124, 131, 144, 159, 165, 166, 169, 190, 203, 212, 219, 227, 236, 239, 257, 264, 267, 286, 294, 297, 304, 310, 324, 329, 330, 333, 367, 371, 376, 386, 396, 418, 424, 445, 493, 499, 500, 516, 526, 555, 760, 774, 803, 822, 827, 834, 844, 870, 877, 882, 900, 918, 926, 937]}, "(0, ζ, 0)": {"ζ = 0": [0, 0, 0, 64, 70, 81, 82, 86, 93, 107, 115, 120, 122, 138, 141, 163, 170, 182, 187, 194, 210, 210, 221, 229, 237, 248, 254, 254, 271, 281, 290, 293, 295, 302, 319, 349, 350, 359, 367, 368, 381, 383, 391, 410, 445, 448, 484, 486, 513, 514, 533, 549, 756, 776, 798, 803, 822, 856, 858, 865, 871, 881, 907, 910, 934, 963], "ζ = 1/2*": [30, 65, 67, 75, 79, 88, 97, 102, 105, 118, 118, 121, 132, 140, 142, 147, 160, 161, 171, 176, 208, 218, 225, 235, 239, 241, 251, 257, 273, 274, 290, 293, 310, 311, 312, 328, 351, 354, 368, 374, 378, 380, 391, 410, 432, 447, 493, 495, 510, 519, 522, 552, 758, 775, 801, 807, 831, 840, 847, 870, 876, 878, 905, 915, 929, 953], "ζ = 1": [46, 54, 67, 69, 85, 88, 91, 102, 105, 111, 122, 122, 124, 131, 144, 159, 165, 166, 169, 190, 203, 212, 219, 227, 236, 239, 257, 264, 267, 286, 294, 297, 304, 310, 324, 329, 330, 333, 367, 371, 376, 386, 396, 418, 424, 445, 493, 499, 500, 516, 526, 555, 760, 774, 803, 822, 827, 834, 844, 870, 877, 882, 900, 918, 926, 937]}, "(0, 0, ζ)": {"ζ = 0": [0, 0, 0, 64, 69, 81, 86, 93, 93, 107, 115, 120, 123, 138, 144, 163, 170, 177, 182, 188, 210, 210, 229, 229, 244, 248, 254, 254, 281, 289, 293, 295, 302, 303, 325, 347, 350, 359, 368, 368, 381, 381, 391, 406, 445, 451, 484, 486, 499, 514, 520, 533, 770, 775, 798, 822, 836, 857, 858, 869, 871, 881, 907, 912, 934, 936], "ζ = 1/4*": [24, 33, 54, 63, 68, 74, 80, 102, 104, 106, 113, 116, 120, 140, 143, 146, 168, 172, 183, 192, 195, 224, 225, 234, 244, 252, 253, 265, 278, 286, 293, 295, 299, 309, 329, 343, 354, 357, 361, 372, 378, 382, 392, 400, 446, 450, 487, 488, 502, 512, 521, 531, 771, 774, 801, 818, 838, 850, 864, 870, 871, 880, 908, 912, 934, 935], "ζ = 1/2": [46, 46, 60, 60, 70, 70, 100, 100, 109, 109, 114, 114, 128, 128, 137, 137, 159, 159, 187, 187, 212, 212, 234, 234, 247, 247, 266, 266, 275, 275, 295, 295, 308, 308, 336, 336, 354, 354, 369, 369, 376, 376, 395, 395, 448, 448, 489, 489, 508, 508, 526, 526, 773, 773, 809, 809, 842, 842, 868, 868, 876, 876, 910, 910, 934, 934]}}, "density_of_states": {"bin_width_cm-1": 50, "percent_of_modes": [1, 10, 12, 7, 9, 8, 8, 8, 4, 4, 6, 0, 0, 0, 0, 3, 6, 6, 6, 0]}, "mean_frequency_cm-1": 387, "mean_frequency_by_element_cm-1": {"Cu": 198, "As": 325, "O": 458}, "debye_temperature_of_the_mean_frequency_K": 742, "widest_gap_cm-1": 201, "branch_groups": [{"branches": 52, "range_cm-1": [0, 555], "kinetic_energy_percent": {"O": 57, "Cu": 23, "As": 20}}, {"branches": 14, "range_cm-1": [756, 963], "kinetic_energy_percent": {"O": 88, "As": 12}}], "zero_point_energy_meV_per_atom": 71.9, "vibrational_free_energy_meV_per_atom": {"50 K": 72, "100 K": 70, "200 K": 59, "298 K": 41, "600 K": -48, "1000 K": -221}, "vibrational_entropy_J_per_K_mol_atoms": {"50 K": 1.9, "100 K": 6.0, "200 K": 14.1, "298 K": 20.8, "600 K": 35.3, "1000 K": 47.2}, "isochoric_heat_capacity_J_per_K_mol_atoms": {"50 K": 3.7, "100 K": 8.6, "200 K": 14.9, "298 K": 18.4, "600 K": 22.6, "1000 K": 24.0}, "isochoric_specific_heat_at_298_K_J_per_g_K": 0.519, "mean_on_site_force_constant_N_per_m": {"Cu": 200, "As": 743, "O": 274}, "rms_displacement_along_one_axis_at_298_K_Å": {"Cu": 0.096, "As": 0.081, "O": 0.122}, "rms_displacement_along_one_axis_at_0_K_Å": {"Cu": 0.044, "As": 0.036, "O": 0.064}, "rms_displacement_by_axis_at_298_K_Å": {"Cu": {"a": 0.12, "b": 0.073, "c": 0.11}, "As": {"a": 0.093, "b": 0.077, "c": 0.084}, "O": {"a": 0.132, "b": 0.104, "c": 0.137}}}, "ground_state": {"method": "r²SCAN", "program": "dft", "energy_above_hull_meV_per_atom": 1, "magnetic_order": "antiferromagnetic"}, "notes_on_the_results": {"notes": ["The zone's boundary is listed only where a wave doubles the cell. The softest mode there has 49% of its kinetic energy on O, 34% on Cu and 16% on As. O moves furthest.", "The forces are those of its calculated antiferromagnetic order at 0 K.", "The remaining notes are on the crystal's structure and ground state.", "Without a U, the gap in r²SCAN of a compound with moments on an open d shell can be several times too narrow."]}, "run_times": {"this_property": ["r²SCAN single point, 152 runs (spin-polarised): from 39 s (44 atoms, 48 k-points) to 2.5 min (88 atoms, 24 k-points) on 16 vCPUs (AMD EPYC), summing to 3.7 h.", "PBEsol+U single point, 3 runs (44 atoms, spin-polarised): from 13 s (3×3×3 k-mesh) to 32 s (72 k-points) on 16 vCPUs (AMD EPYC), summing to 64 s.", "PBEsol+U search for the lowest filling of the orbitals (44 atoms, 6 k-points, spin-polarised, light settings): 79 s on 4 vCPUs (AMD EPYC).", "PBEsol+U relaxation (44 atoms, 3×3×3 k-mesh, spin-polarised, 7 steps): 29 s on 16 vCPUs (AMD EPYC).", "PBEsol+U single point with band energies, 3 runs (44 atoms, 72 k-points, spin-polarised): from 61 s (bands at 88 k-points) to 90 s (bands at 87 k-points) on 16 vCPUs (AMD EPYC), summing to 3.6 min.", "PBEsol+U DFPT permittivity and Born charges with their ground state (44 atoms, 30 k-points, 48-point k-mesh for the field's response in a reduced basis, spin-polarised): 11 min on 32 vCPUs (AMD EPYC).", "phonopy, phonon spectrum and thermal properties from given force constants (22 atoms): 17 s on 4 vCPUs (Intel Xeon).", "phonopy, phonon density of states from given force constants (22 atoms): 6 s on 4 vCPUs (Intel Xeon).", "phonopy, phonon dispersion from given force constants (22 atoms): 2 s on 4 vCPUs (Intel Xeon).", "Together these used 66 vCPU-hours."]}}